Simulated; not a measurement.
{"formula": "Pt2Ag3Zn4", "space_group": "C2/m", "property": "orbital make-up of the electronic states", "method": {"name": "r²SCAN, with Löwdin's projections of the states", "program": "our DFT code", "known_error": "In our tests on 61 crystals, our DFT code and VASP agreed within 0.05 eV on a centre and 1 point on a share nine times in ten, but another choice of orbitals often changes a share by 10 to 60% of itself, and typically moves a centre by 0.1 eV, or by 0.3 for an early metal's d and 0.7 for a metal's p."}, "notes": ["Our DFT code projects the states on free atoms' orbitals, made orthogonal by Löwdin's method, and our own script averages over energy, so counts and shares are approximate.", "A shell's centre is the mean energy of the middle 80% of its filled states, over all its element's atoms, and its marks are the means around their 10% and 90% points. Its count includes its share of the bonds, so a formally empty shell has one too.", "In our tests against measurement (in arXiv:1505.05245 and arXiv:2007.11150), r²SCAN put the d states of Zn and Cd 1.6 to 3.2 eV too high.", "Energies are from the Fermi level, and states are counted down to −12 eV, or −17 for Zn 3d. A shell may have gaps between its marks, so its centre is a mean and needn't be a level. Weight in a distant band can pull a mark far out, and the centre too.", "Densities of states are of both spins, and are converged to about 5%, except beside narrow peaks and in dips. Those at the Fermi level are averaged over about 0.1 eV, so beside a steep edge they take in its tail.", "These states are calculated without spin–orbit coupling, which would split Pt 5d."], "caution": "Some of these results are doubtful; see the notes after them.", "values": {"filled_shells": {"Pt 5d": {"electrons_per_atom": 9.4, "centre_eV": -3.27, "lower_mark_eV": -5.9, "upper_mark_eV": -2.0}, "Ag 4d": {"electrons_per_atom": 9.9, "centre_eV": -5.3, "lower_mark_eV": -6.8, "upper_mark_eV": -3.6}, "Zn 3d": {"electrons_per_atom": 10.0, "centre_eV": -7.67, "lower_mark_eV": -8.1, "upper_mark_eV": -6.7}}, "states_at_the_fermi_level_per_eV_per_atom": 0.24, "mean_states_per_eV_per_atom_in_ranges_from_the_fermi_level": {"−1.5 to 0 eV": 0.27, "−0.3 to 0 eV": 0.24, "0 to 0.3 eV": 0.25, "0 to 1.5 eV": 0.26}, "shares_at_the_fermi_level_percent": {"Pt 5d": 16, "Ag 4d": 6, "Zn 3d": 1, "the rest": 77}, "states_at_the_fermi_level_per_eV_per_atom_of_its_element": {"Pt 5d": 0.17, "Ag 4d": 0.041, "Zn 3d": 0.006}}, "structure": {"cell": {"a": 8.088, "b": 4.087, "c": 8.327, "beta": 99.52}, "sites": [["Pt", "4i", 0.3359, 0, 0.7883], ["Ag", "2a", 0, 0, 0], ["Ag", "4i", 0.3335, 0, 0.4315], ["Zn", "4i", 0.0016, 0, 0.3258], ["Zn", "4i", 0.3327, 0, 0.1094]], "relaxed_in": "r²SCAN", "starting_structure": "a calculated one from the Alexandria database"}, "ground_state": {"method": "r²SCAN", "program": "our DFT code", "energy_above_hull_meV_per_atom": 63, "magnetic_order": "none"}, "notes_on_the_results": {"notes": ["Within 1.5 eV of the Fermi level the density of states, per eV and atom and averaged over about 0.1 eV, is highest (0.36) at the lower end of that range. Within 1.5 eV of the Fermi level it is lowest (0.23) at −0.05 eV.", "The rest of the states lies in shells that aren't named, such as most elements' outer s, or in no orbital, as between the atoms. At the Fermi level it is so large that the named shells are a poor description. Most metals' empty p shells aren't projected on, so their neighbours' counts and shares take in part of that weight."]}, "run_times": {"this_property": ["Our DFT code, r²SCAN single point with density of states (9 atoms, 500 k-points, 2,592-point k-mesh for the density of states): 40 s on 16 vCPUs (AMD EPYC)."]}}